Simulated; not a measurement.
{"formula": "LaYMg2", "space_group": "Fm-3m", "property": "relaxed structure and formation energy", "method": {"name": "r²SCAN", "program": "dft", "known_error": "On alloys and other crystals with few anions or none in our tests, it missed measured formation enthalpies by 0.05 eV per atom and volumes by 1.5% on average. Its competing phases and elements may have used any of our builds. Put on one zero, their energies agreed within 0.13 meV per atom in nine of ten, but about one magnetic run in fifty ended in another state."}, "notes": ["A learned potential took the relaxation's first steps, and DFT finished it. No distortion of lower symmetry was looked for, except any that an order of spins or orbitals brings, so the crystal may be unstable against one.", "The hull is built from a list of measured and predicted phases of these elements, in the same method. Most of those were relaxed by a learned potential and then loosely by DFT, which in a few left the potential's cell as it was.", "In our tests the cohesive energies of 22 transition metals missed by 0.4 eV per atom on average, and a compound carries its elements' errors in proportion.", "The states at the Fermi level are averaged over about 0.1 eV.", "The formation energy is relative to double hcp La, hcp Y (ferromagnetic in r²SCAN, unlike the real metal; the moments lower that metal by about 40 meV per Y atom) and hcp Mg.", "Our list of phases has no other structure of this formula, so none was compared.", "The relaxed crystal is itself among the listed phases, one from the Materials Project."], "structure": {"cell": {"a": 7.792}, "sites": [["La", "4a", 0, 0, 0], ["Y", "4b", 0.5, 0.5, 0.5], ["Mg", "8c", 0.25, 0.25, 0.25]], "relaxed_in": "r²SCAN", "before_relaxation": {"source": "a calculated one from the Alexandria database", "space_group": "Fm-3m", "cell": {"a": 7.765}, "sites": [["La", "4a", 0, 0, 0], ["Y", "4b", 0.5, 0.5, 0.5], ["Mg", "8c", 0.25, 0.25, 0.25]]}}, "values": {"formation_energy_eV_per_atom": -0.116, "energy_above_hull_meV_per_atom": 3, "cohesive_energy_eV_per_atom": 2.98, "band_gap_eV": 0.0, "states_at_fermi_level_per_eV_per_atom": 1.16, "unenhanced_sommerfeld_coefficient_mJ_per_K2_per_mol_of_atoms": 2.72, "density_g_per_cm3": 3.88, "volume_Å3_per_atom": 29.57, "magnetic_order": "none", "dimensions_of_bonding": 3, "is_polar": false, "nearest_neighbours_Å": {"La–Mg": 3.37, "Y–Mg": 3.37}, "neighbours": {"La": "8 Mg at 3.37 Å and 6 Y at 3.90 Å", "Y": "8 Mg at 3.37 Å and 6 La at 3.90 Å", "Mg": "4 La at 3.37 Å and 4 Y at 3.37 Å"}, "shortest_distances_of_other_pairs_Å": {"Mg–Mg": 3.9}, "lowest_mixture_of_other_formulas": [{"formula": "LaMg", "space_group": "Pm-3m", "share_of_atoms": 0.5, "formation_energy_eV_per_atom": -0.125, "structure_is_from": "the Materials Project"}, {"formula": "YMg", "space_group": "Pm-3m", "share_of_atoms": 0.5, "formation_energy_eV_per_atom": -0.112, "structure_is_from": "the Materials Project"}], "energy_above_that_mixture_meV_per_atom": 3}, "notes_on_the_results": {"notes": ["No lower state came from starting with parallel or opposed spins. The first, coarse run had moments, which died in the relaxation."]}, "run_times": {"relaxation_and_ground_state": ["The learned potential PET-MAD, first guess at the structure, which DFT may not use (4 atoms): 11 s on 4 vCPUs (AMD EPYC).", "r²SCAN single point, 9 runs: from 4 s (4 atoms, 7×7×7 k-mesh, light settings) to 14 s (8 atoms, 256 k-points, spin-polarised, light settings) on 4 vCPUs (AMD EPYC), summing to 66 s.", "r²SCAN relaxation, 3 runs (4 atoms, 4 steps): from 10 s (12×12×12 k-mesh) to 14 s (7×7×7 k-mesh, spin-polarised) on 4 vCPUs (AMD EPYC), summing to 36 s.", "r²SCAN single point with band energies (4 atoms, 7×7×7 k-mesh, bands at 72 k-points): 8 s on 4 vCPUs (AMD EPYC).", "Together these used 8.1 vCPU-minutes."]}}